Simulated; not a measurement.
{"formula": "CsH2AsO4", "space_group": "Fdd2", "property": "Raman spectrum", "method": {"name": "harmonic modes at Γ, from force constants, Born charges and Raman tensors by perturbation theory in r²SCAN, with Placzek's formula for a powder's areas at 532 nm and 300 K, off resonance", "program": "The DFT code, with our own scripts for the modes, their symmetries and their areas", "known_error": "In our tests on 40 insulators, half of 110 measured Raman lines were met within 1.4%, and nine in ten within 7%; the line of largest area was the one that is measured strongest in 8 of 10 crystals (whose spectra we took from memory), and no efficiency was set against a measured one."}, "notes": ["Strongest means of largest area. Widths aren't calculated, and a narrow line may stand taller.", "Only a few kinds of bond are examined in naming a mode's motion, so it may also stretch others.", "Polar modes are given at their transverse frequencies, with only the Raman area that is scattered within about 15 cm⁻¹ of those. Their longitudinal and oblique waves scatter at other frequencies, and are left out of the lines, the total and the shares.", "Stability away from Γ wasn't calculated.", "The remaining notes are on the crystal's structure and ground state.", "The gap in r²SCAN is typically 20 to 30% too narrow, by our tests."], "caution": "Some of these results are doubtful; see the notes after them.", "structure": {"cell": {"a": 11.192, "b": 11.605, "c": 7.887}, "sites": [["Cs", "8a", 0, 0, 0], ["H", "16b", 0.0716, 0.2091, 0.634], ["As", "8a", 0, 0, 0.5195], ["O", "16b", 0.0269, 0.3812, 0.1305], ["O", "16b", 0.1191, 0.0266, 0.3842]], "relaxed_in": "r²SCAN", "starting_structure": "a measured one, of the deuterated compound, from the Crystallography Open Database"}, "values": {"lines_allowed_by_symmetry": 45, "strongest_line_cm-1": 824, "strongest_line_percent_of_area": 25, "strongest_line_efficiency_1e-9_per_cm_per_sr": 82, "total_efficiency_1e-9_per_cm_per_sr": 330, "lines": [{"frequency_cm-1": 56, "symmetry": "B2", "area_percent_of_strongest": 2, "kinetic_energy_and_motion": "Cs 82%"}, {"frequency_cm-1": 57, "symmetry": "B1", "area_percent_of_strongest": 2, "kinetic_energy_and_motion": "Cs 95%"}, {"frequency_cm-1": 58, "symmetry": "B1", "area_percent_of_strongest": "<1", "kinetic_energy_and_motion": "O 52%, Cs 25%, As 22%"}, {"frequency_cm-1": 59, "symmetry": "A2", "area_percent_of_strongest": 3, "kinetic_energy_and_motion": "Cs 73%"}, {"frequency_cm-1": 64, "symmetry": "B2", "area_percent_of_strongest": "<1", "kinetic_energy_and_motion": "O 48%, Cs 38%"}, {"frequency_cm-1": 81, "symmetry": "B2", "area_percent_of_strongest": "<1", "kinetic_energy_and_motion": "O 50%, Cs 30%, As 19%"}, {"frequency_cm-1": 83, "symmetry": "B1", "area_percent_of_strongest": "<1", "kinetic_energy_and_motion": "O 51%, Cs 27%, As 21%"}, {"frequency_cm-1": 89, "symmetry": "A2", "area_percent_of_strongest": "<1", "kinetic_energy_and_motion": "As 37%, O 36%, Cs 27%; shifts H₂AsO₄ groups"}, {"frequency_cm-1": 91, "symmetry": "A1", "area_percent_of_strongest": 1, "kinetic_energy_and_motion": "Cs 51%, As 24%, O 24%"}, {"frequency_cm-1": 123, "symmetry": "B1", "area_percent_of_strongest": 2, "kinetic_energy_and_motion": "O 89%; turns H₂AsO₄ groups"}, {"frequency_cm-1": 134, "symmetry": "B2", "area_percent_of_strongest": "<1", "kinetic_energy_and_motion": "As 56%, O 42%; shifts H₂AsO₄ groups"}, {"frequency_cm-1": 171, "symmetry": "A2", "area_percent_of_strongest": "<1", "kinetic_energy_and_motion": "O 95%; turns H₂AsO₄ groups"}, {"frequency_cm-1": 174, "symmetry": "B2", "area_percent_of_strongest": "<1", "kinetic_energy_and_motion": "O 95%; turns H₂AsO₄ groups"}, {"frequency_cm-1": 207, "symmetry": "A1", "area_percent_of_strongest": 6, "kinetic_energy_and_motion": "O 96%; turns H₂AsO₄ groups"}, {"frequency_cm-1": 211, "symmetry": "B1", "area_percent_of_strongest": 2, "kinetic_energy_and_motion": "O 61%, As 35%"}, {"frequency_cm-1": 268, "symmetry": "A2", "area_percent_of_strongest": "<1", "kinetic_energy_and_motion": "O 97%; bends H₂AsO₄ groups"}, {"frequency_cm-1": 272, "symmetry": "A1", "area_percent_of_strongest": 6, "kinetic_energy_and_motion": "O 88%; bends H₂AsO₄ groups"}, {"frequency_cm-1": 296, "symmetry": "A1", "area_percent_of_strongest": 10, "kinetic_energy_and_motion": "O 92%; bends H₂AsO₄ groups"}, {"frequency_cm-1": 339, "symmetry": "A2", "area_percent_of_strongest": 10, "kinetic_energy_and_motion": "O 83%, As 15%; bends H₂AsO₄ groups"}, {"frequency_cm-1": 339, "symmetry": "B1", "area_percent_of_strongest": 8, "kinetic_energy_and_motion": "O 74%, As 23%; bends H₂AsO₄ groups"}, {"frequency_cm-1": 356, "symmetry": "A1", "area_percent_of_strongest": 9, "kinetic_energy_and_motion": "O 86%; bends H₂AsO₄ groups"}, {"frequency_cm-1": 356, "symmetry": "B2", "area_percent_of_strongest": 8, "kinetic_energy_and_motion": "O 77%, As 20%; bends H₂AsO₄ groups"}, {"frequency_cm-1": 358, "symmetry": "B1", "area_percent_of_strongest": 1, "kinetic_energy_and_motion": "O 76%, As 19%; bends H₂AsO₄ groups"}, {"frequency_cm-1": 427, "symmetry": "A2", "area_percent_of_strongest": 24, "kinetic_energy_and_motion": "O 85%; bends H₂AsO₄ groups"}, {"frequency_cm-1": 433, "symmetry": "B2", "area_percent_of_strongest": 6, "kinetic_energy_and_motion": "O 86%; bends H₂AsO₄ groups"}, {"frequency_cm-1": 723, "symmetry": "A2", "area_percent_of_strongest": "<1", "kinetic_energy_and_motion": "O 89%; stretches As–O symmetrically"}, {"frequency_cm-1": 739, "symmetry": "B1", "area_percent_of_strongest": 15, "kinetic_energy_and_motion": "O 79%, As 19%; stretches As–O antisymmetrically"}, {"frequency_cm-1": 742, "symmetry": "A1", "area_percent_of_strongest": 28, "kinetic_energy_and_motion": "O 83%; stretches As–O symmetrically"}, {"frequency_cm-1": 744, "symmetry": "B2", "area_percent_of_strongest": 3, "kinetic_energy_and_motion": "O 78%, As 21%; stretches As–O antisymmetrically"}, {"frequency_cm-1": 824, "symmetry": "A1", "area_percent_of_strongest": 100, "kinetic_energy_and_motion": "O 90%; stretches As–O symmetrically"}, {"frequency_cm-1": 865, "symmetry": "B2", "area_percent_of_strongest": 3, "kinetic_energy_and_motion": "O 74%, As 23%; stretches As–O antisymmetrically"}, {"frequency_cm-1": 872, "symmetry": "B1", "area_percent_of_strongest": "<1", "kinetic_energy_and_motion": "O 74%, As 23%; stretches As–O antisymmetrically"}, {"frequency_cm-1": 872, "symmetry": "A2", "area_percent_of_strongest": "<1", "kinetic_energy_and_motion": "O 85%; stretches As–O symmetrically"}, {"frequency_cm-1": 991, "symmetry": "A2", "area_percent_of_strongest": "<1", "kinetic_energy_and_motion": "H 96%; bends H₂AsO₄ groups"}, {"frequency_cm-1": 1007, "symmetry": "B1", "area_percent_of_strongest": "<1", "kinetic_energy_and_motion": "H 95%; bends H₂AsO₄ groups"}, {"frequency_cm-1": 1008, "symmetry": "A1", "area_percent_of_strongest": "<1", "kinetic_energy_and_motion": "H 94%; bends H₂AsO₄ groups"}, {"frequency_cm-1": 1015, "symmetry": "B2", "area_percent_of_strongest": "<1", "kinetic_energy_and_motion": "H 95%; bends H₂AsO₄ groups"}, {"frequency_cm-1": 1273, "symmetry": "A1", "area_percent_of_strongest": 2, "kinetic_energy_and_motion": "H 96%; bends H₂AsO₄ groups"}, {"frequency_cm-1": 1279, "symmetry": "A2", "area_percent_of_strongest": "<1", "kinetic_energy_and_motion": "H 96%; bends H₂AsO₄ groups"}, {"frequency_cm-1": 1280, "symmetry": "B1", "area_percent_of_strongest": "<1", "kinetic_energy_and_motion": "H 95%; bends H₂AsO₄ groups"}, {"frequency_cm-1": 1286, "symmetry": "B2", "area_percent_of_strongest": "<1", "kinetic_energy_and_motion": "H 94%; bends H₂AsO₄ groups"}, {"frequency_cm-1": 2529, "symmetry": "B2", "area_percent_of_strongest": 7, "kinetic_energy_and_motion": "H 93%; stretches O–H"}, {"frequency_cm-1": 2534, "symmetry": "B1", "area_percent_of_strongest": 15, "kinetic_energy_and_motion": "H 92%; stretches O–H"}, {"frequency_cm-1": 2537, "symmetry": "A1", "area_percent_of_strongest": 67, "kinetic_energy_and_motion": "H 92%; stretches O–H"}, {"frequency_cm-1": 2686, "symmetry": "A2", "area_percent_of_strongest": 50, "kinetic_energy_and_motion": "H 93%; stretches O–H"}], "optical_modes_by_where_symmetry_allows_them": {"Raman": "11A2", "Raman and infrared": "10A1 + 12B1 + 12B2"}, "mean_electronic_permittivity": 2.41}, "ground_state": {"method": "r²SCAN", "program": "dft", "energy_above_hull_meV_per_atom": 0, "magnetic_order": "none"}, "notes_on_the_results": {"notes": ["The line at 2537 cm⁻¹ is 67% as strong as the strongest, so the calculation's error could make them change places.", "In the vibration at 824 cm⁻¹, with the largest move of an atom taken as 0.1 Å, the first-order changes of length include +0.03 Å for O–H (1.03 Å long), 0.00 to +0.11 Å for As–O (1.66 to 1.74 Å long, and changing most at 1.66) and −0.07 to −0.01 Å for Cs–O (3.07 to 3.32 Å long, and changing most at 3.07).", "For the three strongest lines, the sites with at least 15% of the kinetic energy are: O1 (88%) in the A1 line at 824 cm⁻¹; H (92%) in the A1 line at 2537 cm⁻¹; H (93%) in the A2 line at 2686 cm⁻¹. An element's sites are numbered in the structure's order."]}, "run_times": {"this_property": ["r²SCAN DFPT Γ-point phonons, permittivity and Born charges with their ground state (16 atoms, 32 k-points, further k-points of its own for the field's response): 19 s on 16 vCPUs (AMD EPYC).", "r²SCAN DFPT Raman tensors and χ⁽²⁾ with their ground state (16 atoms, 3×3×3 k-mesh, further k-points of its own for the field's response): 22 s on 16 vCPUs (AMD EPYC).", "Together these used 11 vCPU-minutes."]}}